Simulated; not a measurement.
{"series": "AlN with 8 Mg on cation sites and 4 Ta on cation sites, in a cell of 48 formula units, as a film", "what_changes": "the strain", "about": "These values are gathered from the members' own records, and the series may have further members that aren't given here. A pair of members is compared in the methods that have both. The methods disagree on it if two put it in opposite orders, each by more than any stated margin, and it's otherwise too close to tell if one is within that margin. Signs are counted likewise. A percentage is null where the mean size is within the margin. Agreement between methods doesn't show that they're right.", "quantities": [{"quantity": "the wurtzite phase's gap, in eV", "methods_and_checks": ["DFT, from structures that the learned potential PET-MAD proposed. Each semilocal functional has its own relaxations, and any other method is a single point on those of r²SCAN+rVV10. A film is a bulk cell, strained from its own composition's stress-free wurtzite phase. The gap counts a defect's level. The nearest checks against measurements follow. The HSE06 gap, against AlScN, AlBN, AlYN and ZnMgO films: 12% off on 13 values (mark 10%); the changes are 39% off; 7 of 8 go the right way. This missed our marks."], "members": [{"member": "-3%", "r²SCAN+rVV10": 2.0, "r²SCAN": 2.02, "PBEsol": 1.66, "LDA": 1.64, "HSE06": 2.83}, {"member": "-2%", "r²SCAN+rVV10": 2.12, "r²SCAN": 2.13, "PBEsol": 1.77, "LDA": 1.75, "HSE06": 2.95}, {"member": "-1%", "r²SCAN+rVV10": 2.23, "r²SCAN": 2.25, "PBEsol": 1.88, "LDA": 1.86, "HSE06": 3.06}, {"member": "0%", "r²SCAN+rVV10": 2.34, "r²SCAN": 2.35, "PBEsol": 1.99, "LDA": 1.98, "HSE06": 3.17}, {"member": "1%", "r²SCAN+rVV10": 2.44, "r²SCAN": 2.45, "PBEsol": 2.1, "LDA": 2.08, "HSE06": 3.27}, {"member": "2%", "r²SCAN+rVV10": 2.51, "r²SCAN": 2.53, "PBEsol": 2.15, "LDA": 2.11, "HSE06": 3.33}, {"member": "3%", "r²SCAN+rVV10": 2.46, "r²SCAN": 2.49, "PBEsol": 2.08, "LDA": 2.03, "HSE06": 3.29}], "agreement": {"margin": 0.03, "all methods": {"on_each_member's_sign": {"agree": 7, "disagree": 0}, "on_each_pair's_order": {"agree": 19, "disagree": 1, "too_close_to_tell": 1}}, "r²SCAN against r²SCAN+rVV10": {"on_each_member's_sign": {"agree": 7, "disagree": 0}, "on_each_pair's_order": {"agree": 20, "disagree": 0, "too_close_to_tell": 1}, "mean_difference": 0.0171, "mean_absolute_difference_as_percent_of_the_mean_size": 0.7, "mean_absolute_difference_in_changes_between_members_as_percent_of_their_mean_size": 3.7}, "PBEsol against r²SCAN+rVV10": {"on_each_member's_sign": {"agree": 7, "disagree": 0}, "on_each_pair's_order": {"agree": 20, "disagree": 0, "too_close_to_tell": 1}, "mean_difference": -0.353, "mean_absolute_difference_as_percent_of_the_mean_size": 15.3, "mean_absolute_difference_in_changes_between_members_as_percent_of_their_mean_size": 6.6}, "LDA against r²SCAN+rVV10": {"on_each_member's_sign": {"agree": 7, "disagree": 0}, "on_each_pair's_order": {"agree": 19, "disagree": 0, "too_close_to_tell": 2}, "mean_difference": -0.379, "mean_absolute_difference_as_percent_of_the_mean_size": 16.5, "mean_absolute_difference_in_changes_between_members_as_percent_of_their_mean_size": 12.4}, "HSE06 against r²SCAN+rVV10": {"on_each_member's_sign": {"agree": 7, "disagree": 0}, "on_each_pair's_order": {"agree": 20, "disagree": 0, "too_close_to_tell": 1}, "mean_difference": 0.829, "mean_absolute_difference_as_percent_of_the_mean_size": 36.0, "mean_absolute_difference_in_changes_between_members_as_percent_of_their_mean_size": 1.2}}}, {"quantity": "the barrier to uniform reversal by the layered hexagonal structure, in meV per formula unit", "methods_and_checks": ["DFT, from structures that the learned potential PET-MAD proposed. Each semilocal functional has its own relaxations, and any other method is a single point on those of r²SCAN+rVV10. A film is a bulk cell, strained from its own composition's stress-free wurtzite phase. A barrier is its top over the starting state, so it leaves out the larger climb from any lower structure on the way. Barriers have no measured values. The nearest checks against measurements follow, for r²SCAN+rVV10. The steepest slope of a uniform reversal's energy against its polarisation, in stress-free cells, against alloy films' coercive fields: 4.0 times as large on 9 values (mark 50%). This missed our marks. In clamped AlScN it's 6 times. Films switch by nuclei and moving walls. That slope's relative changes, against those of coercive fields: the changes are 39% off; 12 of 14 go the right way. This met our marks."], "members": [{"member": "-3%", "r²SCAN+rVV10": 564.7, "r²SCAN": 566.1, "PBEsol": 526.1, "LDA": 536.3, "HSE06": 561.4}, {"member": "-2%", "r²SCAN+rVV10": 476.2, "r²SCAN": 480.4, "PBEsol": 438.2, "LDA": 444.3, "HSE06": 474.6}, {"member": "-1%", "r²SCAN+rVV10": 393.5, "r²SCAN": 399.7, "PBEsol": 357.0, "LDA": 359.5, "HSE06": 393.3}, {"member": "0%", "r²SCAN+rVV10": 317.0, "r²SCAN": 324.7, "PBEsol": 282.6, "LDA": 281.9, "HSE06": 318.0}, {"member": "1%", "r²SCAN+rVV10": 246.3, "r²SCAN": 255.2, "PBEsol": 214.4, "LDA": 211.1, "HSE06": 248.4}, {"member": "2%", "r²SCAN+rVV10": 181.0, "r²SCAN": 190.7, "PBEsol": 151.9, "LDA": 146.4, "HSE06": 184.0}, {"member": "3%", "r²SCAN+rVV10": 120.7, "r²SCAN": 130.7, "PBEsol": 94.9, "LDA": 87.5, "HSE06": 124.4}], "agreement": {"margin": 2.0, "all methods": {"on_each_member's_sign": {"agree": 7, "disagree": 0}, "on_each_pair's_order": {"agree": 21, "disagree": 0}}, "r²SCAN against r²SCAN+rVV10": {"on_each_member's_sign": {"agree": 7, "disagree": 0}, "on_each_pair's_order": {"agree": 21, "disagree": 0}, "mean_difference": 6.87, "mean_absolute_difference_as_percent_of_the_mean_size": 2.1, "mean_absolute_difference_in_changes_between_members_as_percent_of_their_mean_size": 1.9}, "PBEsol against r²SCAN+rVV10": {"on_each_member's_sign": {"agree": 7, "disagree": 0}, "on_each_pair's_order": {"agree": 21, "disagree": 0}, "mean_difference": -33.5, "mean_absolute_difference_as_percent_of_the_mean_size": 10.2, "mean_absolute_difference_in_changes_between_members_as_percent_of_their_mean_size": 2.9}, "LDA against r²SCAN+rVV10": {"on_each_member's_sign": {"agree": 7, "disagree": 0}, "on_each_pair's_order": {"agree": 21, "disagree": 0}, "mean_difference": -33.2, "mean_absolute_difference_as_percent_of_the_mean_size": 10.1, "mean_absolute_difference_in_changes_between_members_as_percent_of_their_mean_size": 1.4}, "HSE06 against r²SCAN+rVV10": {"on_each_member's_sign": {"agree": 7, "disagree": 0}, "on_each_pair's_order": {"agree": 21, "disagree": 0}, "mean_difference": 0.671, "mean_absolute_difference_as_percent_of_the_mean_size": 0.6, "mean_absolute_difference_in_changes_between_members_as_percent_of_their_mean_size": 1.6}}}, {"quantity": "the barrier on the lowest free path found, in meV per formula unit", "methods_and_checks": ["DFT, from structures that the learned potential PET-MAD proposed. Each semilocal functional has its own relaxations, and any other method is a single point on those of r²SCAN+rVV10. A film is a bulk cell, strained from its own composition's stress-free wurtzite phase. A barrier is its top over the starting state, so it leaves out the larger climb from any lower structure on the way. On a free path the rows of atoms needn't reverse in step, so its barrier depends on the cell's size. The main method is r²SCAN+rVV10. The other methods have only the saddle that is highest in the main one. Barriers have no measured values. The nearest checks against measurements follow, for r²SCAN+rVV10. The steepest slope of a uniform reversal's energy against its polarisation, in stress-free cells, against alloy films' coercive fields: 4.0 times as large on 9 values (mark 50%). This missed our marks. In clamped AlScN it's 6 times. Films switch by nuclei and moving walls. That slope's relative changes, against those of coercive fields: the changes are 39% off; 12 of 14 go the right way. This met our marks."], "members": [{"member": "-3%", "r²SCAN+rVV10": 93.6, "r²SCAN": 89.0, "PBEsol": 89.9, "LDA": 94.5, "HSE06": 88.4}, {"member": "-2%", "r²SCAN+rVV10": 89.8, "r²SCAN": 86.0, "PBEsol": 87.4, "LDA": 90.7, "HSE06": 86.5}, {"member": "-1%", "r²SCAN+rVV10": 85.8, "r²SCAN": 82.3, "PBEsol": 83.3, "LDA": 86.4, "HSE06": 82.8}, {"member": "0%", "r²SCAN+rVV10": 81.9, "r²SCAN": 78.8, "PBEsol": 79.5, "LDA": 82.2, "HSE06": 79.3}, {"member": "1%", "r²SCAN+rVV10": 77.5, "r²SCAN": 74.9, "PBEsol": 74.8, "LDA": 77.2, "HSE06": 75.3}, {"member": "2%", "r²SCAN+rVV10": 72.5, "r²SCAN": 70.4, "PBEsol": 69.3, "LDA": 71.3, "HSE06": 70.8}, {"member": "3%", "r²SCAN+rVV10": 66.9, "r²SCAN": 65.6, "PBEsol": 62.3, "LDA": 63.7, "HSE06": 65.7}], "agreement": {"margin": 2.0, "all methods": {"on_each_member's_sign": {"agree": 7, "disagree": 0}, "on_each_pair's_order": {"agree": 20, "disagree": 0, "too_close_to_tell": 1}}, "r²SCAN against r²SCAN+rVV10": {"on_each_member's_sign": {"agree": 7, "disagree": 0}, "on_each_pair's_order": {"agree": 21, "disagree": 0}, "mean_difference": -3.0, "mean_absolute_difference_as_percent_of_the_mean_size": 3.7, "mean_absolute_difference_in_changes_between_members_as_percent_of_their_mean_size": 11.5}, "PBEsol against r²SCAN+rVV10": {"on_each_member's_sign": {"agree": 7, "disagree": 0}, "on_each_pair's_order": {"agree": 21, "disagree": 0}, "mean_difference": -3.07, "mean_absolute_difference_as_percent_of_the_mean_size": 3.8, "mean_absolute_difference_in_changes_between_members_as_percent_of_their_mean_size": 8.0}, "LDA against r²SCAN+rVV10": {"on_each_member's_sign": {"agree": 7, "disagree": 0}, "on_each_pair's_order": {"agree": 21, "disagree": 0}, "mean_difference": -0.286, "mean_absolute_difference_as_percent_of_the_mean_size": 1.3, "mean_absolute_difference_in_changes_between_members_as_percent_of_their_mean_size": 14.1}, "HSE06 against r²SCAN+rVV10": {"on_each_member's_sign": {"agree": 7, "disagree": 0}, "on_each_pair's_order": {"agree": 20, "disagree": 0, "too_close_to_tell": 1}, "mean_difference": -2.74, "mean_absolute_difference_as_percent_of_the_mean_size": 3.4, "mean_absolute_difference_in_changes_between_members_as_percent_of_their_mean_size": 13.0}}}, {"quantity": "the polarisation that reverses by the layered hexagonal structure, in μC/cm²", "methods_and_checks": ["DFT, from structures that the learned potential PET-MAD proposed. Each semilocal functional has its own relaxations, and any other method is a single point on those of r²SCAN+rVV10. A film is a bulk cell, strained from its own composition's stress-free wurtzite phase. The nearest checks against measurements follow, for r²SCAN+rVV10. The polarisation, against the remanent one of AlScN, AlBN, AlYN, AlGdN, GaScN and ZnMgO films: 7% off on 15 values (mark 10%); the changes are 37% off; 6 of 6 go the right way. This met our marks."], "members": [{"member": "-3%", "r²SCAN+rVV10": 142.6, "r²SCAN": 142.2, "PBEsol": 141.9, "LDA": 144.2}, {"member": "-2%", "r²SCAN+rVV10": 137.5, "r²SCAN": 137.2, "PBEsol": 136.6, "LDA": 138.7}, {"member": "-1%", "r²SCAN+rVV10": 132.4, "r²SCAN": 132.2, "PBEsol": 131.3, "LDA": 133.3}, {"member": "0%", "r²SCAN+rVV10": 127.3, "r²SCAN": 127.2, "PBEsol": 126.1, "LDA": 127.8}, {"member": "1%", "r²SCAN+rVV10": 122.0, "r²SCAN": 122.1, "PBEsol": 120.6, "LDA": 122.0}, {"member": "2%", "r²SCAN+rVV10": 116.6, "r²SCAN": 116.9, "PBEsol": 114.8, "LDA": 115.9}, {"member": "3%", "r²SCAN+rVV10": 110.8, "r²SCAN": 111.4, "PBEsol": 108.3, "LDA": 109.0}], "agreement": {"margin": 0.3, "all methods": {"on_each_member's_sign": {"agree": 7, "disagree": 0}, "on_each_pair's_order": {"agree": 21, "disagree": 0}}, "r²SCAN against r²SCAN+rVV10": {"on_each_member's_sign": {"agree": 7, "disagree": 0}, "on_each_pair's_order": {"agree": 21, "disagree": 0}, "mean_difference": 0.0, "mean_absolute_difference_as_percent_of_the_mean_size": 0.2, "mean_absolute_difference_in_changes_between_members_as_percent_of_their_mean_size": 3.0}, "PBEsol against r²SCAN+rVV10": {"on_each_member's_sign": {"agree": 7, "disagree": 0}, "on_each_pair's_order": {"agree": 21, "disagree": 0}, "mean_difference": -1.37, "mean_absolute_difference_as_percent_of_the_mean_size": 1.1, "mean_absolute_difference_in_changes_between_members_as_percent_of_their_mean_size": 5.1}, "LDA against r²SCAN+rVV10": {"on_each_member's_sign": {"agree": 7, "disagree": 0}, "on_each_pair's_order": {"agree": 21, "disagree": 0}, "mean_difference": 0.243, "mean_absolute_difference_as_percent_of_the_mean_size": 0.8, "mean_absolute_difference_in_changes_between_members_as_percent_of_their_mean_size": 10.1}}}]}